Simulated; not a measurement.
{"formula": "Ni2SbAs3", "space_group": "Pm", "property": "orbital make-up of the electronic states", "method": {"name": "r²SCAN, with Löwdin's projections of the states", "program": "our DFT code", "known_error": "In our tests on 61 crystals, our DFT code and VASP agreed within 0.05 eV on a centre and 1 point on a share nine times in ten, but another choice of orbitals often changes a share by 10 to 60% of itself, and typically moves a centre by 0.1 eV, or by 0.3 for an early metal's d and 0.7 for a metal's p."}, "notes": ["Our DFT code projects the states on free atoms' orbitals, made orthogonal by Löwdin's method, and our own script averages over energy, so counts and shares are approximate.", "A shell's centre is the mean energy of the middle 80% of its filled states, over all its element's atoms, and its marks are the means around their 10% and 90% points. Its count includes its share of the bonds, so a formally empty shell has one too.", "Energies are from the Fermi level, and states are counted down to −12 eV, or −17 for Sb 5s, Sb 5p, As 4s and As 4p. A shell may have gaps between its marks, so its centre is a mean and needn't be a level. Weight in a distant band can pull a mark far out, and the centre too.", "Densities of states are of both spins, and are converged to about 5%, except beside narrow peaks and in dips. Those at the Fermi level are averaged over about 0.1 eV, so beside a steep edge they take in its tail.", "The rest of the states lies in shells that aren't named, such as most elements' outer s, or in no orbital, as between the atoms. Most metals' empty p shells aren't projected on, so their neighbours' counts and shares take in part of that weight.", "These states are calculated without spin–orbit coupling, which would split Sb 5p."], "structure": {"cell": {"a": 4.84, "b": 3.654, "c": 5.921, "beta": 91.34}, "sites": [["Ni", "1a", 0, 0, 0], ["Ni", "1b", 0.4759, 0.5, 0.5178], ["Sb", "1a", 0.7839, 0, 0.376], ["As", "1a", 0.2131, 0, 0.6531], ["As", "1b", 0.2887, 0.5, 0.1358], ["As", "1b", 0.7002, 0.5, 0.881]], "relaxed_in": "r²SCAN", "starting_structure": "a calculated one from the Open Quantum Materials Database"}, "values": {"filled_shells": {"Ni 3d": {"electrons_per_atom": 8.8, "centre_eV": -2.75, "lower_mark_eV": -4.2, "upper_mark_eV": -1.7}, "Sb 5s": {"electrons_per_atom": 1.7, "centre_eV": -9.63, "lower_mark_eV": -12.5, "upper_mark_eV": -4.4}, "Sb 5p": {"electrons_per_atom": 3.2, "centre_eV": -3.75, "lower_mark_eV": -8.4, "upper_mark_eV": -1.1}, "As 4s": {"electrons_per_atom": 1.8, "centre_eV": -11.18, "lower_mark_eV": -13.3, "upper_mark_eV": -5.9}, "As 4p": {"electrons_per_atom": 3.5, "centre_eV": -3.67, "lower_mark_eV": -7.4, "upper_mark_eV": -1.1}}, "states_at_the_fermi_level_per_eV_per_atom": 0.38, "mean_states_per_eV_per_atom_in_ranges_from_the_fermi_level": {"−1.5 to 0 eV": 0.39, "−0.3 to 0 eV": 0.33, "0 to 0.3 eV": 0.39, "0 to 1.5 eV": 0.41}, "shares_at_the_fermi_level_percent": {"As 4p": 38, "Ni 3d": 37, "Sb 5p": 12, "As 4s": 7, "Sb 5s": 3, "the rest": 4}, "states_at_the_fermi_level_per_eV_per_atom_of_its_element": {"Ni 3d": 0.43, "Sb 5s": 0.061, "Sb 5p": 0.27, "As 4s": 0.056, "As 4p": 0.29}}, "ground_state": {"method": "r²SCAN", "program": "our DFT code", "energy_above_hull_meV_per_atom": 23, "magnetic_order": "none"}, "notes_on_the_results": {"notes": ["Within 1.5 eV of the Fermi level the density of states, per eV and atom and averaged over about 0.1 eV, is highest (0.77) at the lower end of that range. Within 1.5 eV of the Fermi level it is lowest (0.23) at −0.45 eV."]}, "run_times": {"this_property": ["Our DFT code, r²SCAN single point with density of states (6 atoms, 480 k-points, 2,772-point k-mesh for the density of states): 74 s on 16 vCPUs (AMD EPYC)."]}}